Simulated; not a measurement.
{"formula": "MgMnAu4Al2", "space_group": "R-3m", "property": "orbital make-up of the electronic states", "method": {"name": "r²SCAN, with Löwdin's projections of the states", "program": "our DFT code", "known_error": "In our tests on 61 crystals, our DFT code and VASP agreed within 0.05 eV on a centre and 1 point on a share nine times in ten, but another choice of orbitals often changes a share by 10 to 60% of itself, and typically moves a centre by 0.1 eV, or by 0.3 for an early metal's d and 0.7 for a metal's p."}, "notes": ["Our DFT code projects the states on free atoms' orbitals, made orthogonal by Löwdin's method, and our own script averages over energy, so counts and shares are approximate.", "A shell's centre is the mean energy of the middle 80% of its filled states, over all its element's atoms, and its marks are the means around their 10% and 90% points. Its count includes its share of the bonds, so a formally empty shell has one too.", "Energies are from the Fermi level, and states are counted down to −12 eV, or −17 for Al 3p. A shell may have gaps between its marks, so its centre is a mean and needn't be a level. Weight in a distant band can pull a mark far out, and the centre too.", "Densities of states are of both spins, and are converged to about 5%, except beside narrow peaks and in dips. Those at the Fermi level are averaged over about 0.1 eV, so beside a steep edge they take in its tail.", "The rest of the states lies in shells that aren't named, such as most elements' outer s, or in no orbital, as between the atoms. Most metals' empty p shells aren't projected on, so their neighbours' counts and shares take in part of that weight.", "These states are calculated without spin–orbit coupling, which would split Au 5d.", "The remaining notes are on the crystal's structure and ground state.", "r²SCAN can give a metal moments that are too large, or that the real one lacks, and can choose the wrong order."], "structure": {"cell": {"a": 4.524, "c": 22.165}, "sites": [["Mg", "3a", 0, 0, 0], ["Mn", "3b", 0, 0, 0.5], ["Au", "6c", 0, 0, 0.1253], ["Au", "6c", 0, 0, 0.3757], ["Al", "6c", 0, 0, 0.2489]], "relaxed_in": "r²SCAN", "starting_structure": "a calculated one from the Alexandria database"}, "values": {"filled_shells": {"Mn 3d": {"electrons_per_atom": 5.5, "centre_eV": -3.39, "lower_mark_eV": -5.8, "upper_mark_eV": -1.6}, "Au 5d": {"electrons_per_atom": 9.7, "centre_eV": -5.54, "lower_mark_eV": -6.9, "upper_mark_eV": -3.8}, "Al 3p": {"electrons_per_atom": 2.8, "centre_eV": -4.17, "lower_mark_eV": -7.8, "upper_mark_eV": -0.7}}, "states_at_the_fermi_level_per_eV_per_atom": 0.25, "mean_states_per_eV_per_atom_in_ranges_from_the_fermi_level": {"−1.5 to 0 eV": 0.3, "−0.3 to 0 eV": 0.29, "0 to 0.3 eV": 0.24, "0 to 1.5 eV": 0.31}, "shares_at_the_fermi_level_percent": {"Al 3p": 33, "Mn 3d": 17, "Au 5d": 12, "the rest": 38}, "states_at_the_fermi_level_per_eV_per_atom_of_its_element": {"Mn 3d": 0.33, "Au 5d": 0.062, "Al 3p": 0.33}}, "ground_state": {"method": "r²SCAN", "program": "our DFT code", "energy_above_hull_meV_per_atom": 29, "magnetic_order": "antiferromagnetic"}, "notes_on_the_results": {"notes": ["Within 1.5 eV of the Fermi level the density of states, per eV and atom and averaged over about 0.1 eV, is highest (0.40) at the upper end of that range. Within 1.5 eV of the Fermi level it is lowest (0.24) at +0.05 eV."]}, "run_times": {"this_property": ["Our DFT code, r²SCAN single point with density of states (16 atoms, 9×9×9 k-mesh, 17×17×17 k-mesh for the density of states, spin-polarised): 1.8 min on 16 vCPUs (AMD EPYC)."]}}